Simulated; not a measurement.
{"formula": "Sr2AgAu", "space_group": "Pmc2_1", "property": "Mössbauer parameters", "of": {"nucleus": "197Au"}, "method": {"name": "r²SCAN", "program": "dft", "known_error": "Those of linear gold(I) were 11 to 38% too small, and those of square-planar gold(III) up to 1.9 mm/s off, most of all where the measured one is near zero."}, "notes": ["Spin–orbit coupling is left out, which can move the gradients at and beside Au. In our tests it moved some heavy elements' by next to nothing, and Bi's in Bi₂Se₃ by over half.", "The line was fitted to shifts from −1.47 to +2.45 mm/s, so one outside that range may be further off."], "values": {"sites": {"Au": {"isomer_shift_mm_per_s": null, "quadrupole_splitting_mm_per_s": 1.47, "Vzz_1e21_V_per_m2": 13.2, "asymmetry": 0.58, "Vzz_axis": "at 88° to its shortest bond (to Ag)"}}}, "structure": {"cell": {"a": 4.732, "b": 6.273, "c": 8.176}, "sites": [["Sr", "2a", 0, 0.1128, 0], ["Sr", "2b", 0.5, 0.377, 0.3622], ["Ag", "2a", 0, 0.377, 0.6479], ["Au", "2b", 0.5, 0.1249, 0.7185]], "relaxed_in": "r²SCAN", "starting_structure": "a calculated one from the Open Quantum Materials Database"}, "ground_state": {"method": "r²SCAN", "program": "dft", "energy_above_hull_meV_per_atom": 0, "magnetic_order": "none"}, "notes_on_the_results": {"notes": ["The parameters are for atoms at rest. Velocities are for the γ ray of 77.3 keV. The splitting has the sign of eQVzz, for the ground level's tabulated quadrupole moment Q of +547 mb (Stone, IAEA, INDC(NDS)-0833, 2021).", "At Au the isomer shift comes out as +6.46 mm/s.", "By Löwdin's projections in the DFT code, Au's d orbitals hold 9.72 electrons, and dxy + dx²−y² − (dxz + dyz)/2 − dz² is 0.00, with z along the axis of Vzz. These counts move charge from anions to cations, so they compare only between sites with like neighbours, and to about 0.03 electron. A positive imbalance makes Vzz more positive, but uneven p orbitals, which aren't counted, often outweigh it.", "The isomer shift is against a source in Pt, from the density at the nucleus by a straight line that is fitted to the measured shifts of 12 sites. It misses those by nearly a fifth of their range, so the shift isn't given as a value."]}, "run_times": {"this_property": ["r²SCAN single point with electric field gradients (8 atoms, 1,512 k-points): 3.1 min on 4 vCPUs (Intel Xeon).", "r²SCAN single point with electric field gradients on a coarser k-mesh as a check (8 atoms, 720 k-points): 2.4 min on 4 vCPUs (Intel Xeon).", "r²SCAN single point (8 atoms, 336 k-points): 46 s on 4 vCPUs (AMD EPYC).", "Together these used 25 vCPU-minutes."]}}